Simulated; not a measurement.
{"material": "amorphous Sc₀.₉Ca₀.₁O₁.₄₅ on GaN", "family": "amorphous insulators on GaN and silicon carbide", "design": {"channel": "GaN", "host": "Sc", "guest": "Ca", "share": 0.1, "nitrogen": 0}, "what": "one cell of amorphous Sc₀.₉Ca₀.₁O₁.₄₅", "formula": "Ca4Sc40O64", "method": "Quenched from the melt with the learned potential PET-MAD, which also gave the vibrations, and relaxed with its cell in r²SCAN (our DFT code). The gap with vibrations is from one snapshot, so its difference from the gap at rest is noisy. A gap is at Γ. It passes over one filled level for every 20 anions, and up to as many empty ones that are spread over fewer than ten atoms. Our DFT code is version 0.2.0, and VASP is version 6.6.1, in our patched build r10. PET-MAD gives forces in two ways, as the gradient of its energy and by a quicker direct prediction, which needn't agree with it. This cell was quenched with the gradient, and the glasses in the method's own check against measurements with the direct forces. The optical permittivity is from r²SCAN in VASP.", "check_against_measurements": {"summary": "Barriers for holes were compared with 18 photoemission values from three groups, mostly of simple oxides on GaN. A change of insulator within one group's values was 0.63 eV off, against 1.03 eV for predicting no change, but among the metal oxides alone it was hardly better than predicting no change. Barriers for electrons failed the same check (1.6 eV off, no better than no change), and oxynitrides, the interface's own dipole and the other properties are unchecked.", "properties": {"barrier for holes": {"bar": "missed, with an error in a change of 0.63 eV, where 0.5 was allowed and predicting no change gives 1.03", "least_change_taken_as_resolved": "0.65 eV"}}, "failed": {"barrier for electrons": "an error in a change of 1.63 eV, against a bar of 0.50 and 1.60 for predicting no change"}}, "known_limit": "Against 12 measured cases on GaN and SiC, ten of this method's conduction edges were within about 0.8 eV, as often high as low. MgO's was about 3 eV too low, and that of an oxide of Al and Ti 1.5 eV too high. So a change in the barrier for electrons between insulators was no better than predicting none.", "caveats": ["By our own rule, a cell is partly crystallised if its cations' strongest Bragg peak is over half a perfect crystal's. Glassy ones have 0.15 to 0.4 of it, and some lie between.", "The hybrid's gaps of these glasses can miss those of real films by about 2 eV either way. Silica's is 9.9 eV against a measured 8.9 (Afanas'ev and Stesmans, 2000), and MgO's barriers on GaN are 2.3 eV for holes and 0.1 for electrons, against a measured 1.2 and 2.8 (Supardan and colleagues, 2019)."], "quench_ps": 13.8, "partly_crystallised": false, "density_g_cm3": 3.611, "optical_permittivity_zz": 4.072, "gap_ev": {"r2scan": 4.282, "hse06": 5.471, "dielectric_dependent_pbe0": 6.187, "dielectric_dependent_pbe0_with_vibrations": 5.938}, "cations": {"Ca": {"anions_around": 7.0, "median_bond_angstrom": 2.467}, "Sc": {"anions_around": 5.65, "median_bond_angstrom": 2.097}}, "largest_force_left_ev_angstrom": 0.047, "structure_from_learned_potential": {"lattice_angstrom": [[11.125, 0.0, 0.0], [0.0, 11.125, 0.0], [0.0, 0.0, 11.125]], "sites_fractional": [["O", 0.4417, 0.7664, 0.0295], ["O", 0.6926, 0.0877, 0.688], ["Ca", 0.1635, 0.6798, 0.8682], ["O", 0.4448, 0.2779, 0.872], ["O", 0.1726, 0.6394, 0.4747], ["Sc", 0.1237, 0.4011, 0.0306], ["O", 0.8092, 0.9879, 0.3917], ["Sc", 0.3451, 0.6685, 0.4054], ["O", 0.351, 0.0875, 0.4245], ["Sc", 0.8492, 0.8688, 0.057], ["O", 0.6329, 0.138, 0.2938], ["Sc", 0.3454, 0.18, 0.982], ["O", 0.8237, 0.9622, 0.8929], ["Sc", 0.8145, 0.5057, 0.4648], ["O", 0.2103, 0.0237, 0.1834], ["Sc", 0.7671, 0.9723, 0.5684], ["O", 0.8886, 0.6835, 0.4677], ["Sc", 0.6516, 0.4865, 0.7526], ["Sc", 0.4567, 0.1587, 0.2837], ["O", 0.985, 0.272, 0.0636], ["O", 0.9251, 0.2243, 0.7972], ["O", 0.0912, 0.1205, 0.3918], ["Sc", 0.4303, 0.6698, 0.7102], ["Sc", 0.6714, 0.9381, 0.8057], ["Sc", 0.6163, 0.0845, 0.0774], ["Sc", 0.8753, 0.814, 0.3398], ["O", 0.696, 0.7736, 0.3225], ["O", 0.4728, 0.2068, 0.1054], ["Sc", 0.0415, 0.0546, 0.5558], ["O", 0.2651, 0.5583, 0.2491], ["Sc", 0.6346, 0.6243, 0.2267], ["Sc", 0.5882, 0.6604, 0.9555], ["Sc", 0.2914, 0.394, 0.3151], ["Ca", 0.6384, 0.7235, 0.5177], ["Sc", 0.0606, 0.7653, 0.5344], ["O", 0.3702, 0.4998, 0.4703], ["O", 0.5467, 0.0318, 0.9078], ["O", 0.2078, 0.2789, 0.9197], ["O", 0.0054, 0.5177, 0.1113], ["Sc", 0.8004, 0.266, 0.6672], ["O", 0.316, 0.8104, 0.7837], ["O", 0.6628, 0.3116, 0.7751], ["Sc", 0.4256, 0.8871, 0.9021], ["Sc", 0.9303, 0.8388, 0.7822], ["O", 0.7323, 0.9658, 0.144], ["O", 0.4553, 0.3295, 0.3328], ["O", 0.1901, 0.3006, 0.188], ["Sc", 0.2256, 0.9692, 0.7423], ["Sc", 0.8533, 0.6073, 0.0367], ["O", 0.9516, 0.4473, 0.3647], ["Sc", 0.0685, 0.1581, 0.1935], ["O", 0.2634, 0.3428, 0.692], ["O", 0.5278, 0.5412, 0.0897], ["Sc", 0.9581, 0.5277, 0.7302], ["O", 0.7485, 0.8343, 0.6799], ["O", 0.4585, 0.6981, 0.2571], ["O", 0.2649, 0.5184, 0.9829], ["O", 0.2797, 0.5724, 0.7257], ["Sc", 0.9029, 0.391, 0.1933], ["Sc", 0.2175, 0.4834, 0.5765], ["O", 0.5574, 0.788, 0.8192], ["O", 0.9022, 0.1754, 0.5384], ["O", 0.4911, 0.9819, 0.1984], ["O", 0.6536, 0.5426, 0.3914], ["Sc", 0.7802, 0.181, 0.3835], ["O", 0.5642, 0.5567, 0.6159], ["Sc", 0.0985, 0.291, 0.7672], ["Sc", 0.5385, 0.4138, 0.48], ["O", 0.0523, 0.4576, 0.8591], ["O", 0.3238, 0.8524, 0.3619], ["O", 0.9198, 0.753, 0.1788], ["O", 0.7108, 0.7226, 0.07], ["O", 0.203, 0.3286, 0.4583], ["Sc", 0.8886, 0.15, 0.9609], ["O", 0.1876, 0.9226, 0.5634], ["Sc", 0.3627, 0.6089, 0.1061], ["Ca", 0.0889, 0.6605, 0.2437], ["O", 0.9277, 0.7351, 0.9314], ["Sc", 0.5339, 0.1841, 0.7406], ["O", 0.7604, 0.4862, 0.1547], ["Sc", 0.1929, 0.9732, 0.3602], ["O", 0.8081, 0.4703, 0.6513], ["O", 0.0904, 0.9029, 0.8486], ["O", 0.9884, 0.0234, 0.0718], ["O", 0.4325, 0.7532, 0.549], ["Sc", 0.4123, 0.9358, 0.5221], ["O", 0.2135, 0.7784, 0.0966], ["O", 0.4923, 0.5399, 0.8425], ["Sc", 0.3137, 0.205, 0.5729], ["O", 0.3917, 0.0518, 0.6745], ["O", 0.5906, 0.9376, 0.4893], ["O", 0.4803, 0.2734, 0.5932], ["O", 0.0548, 0.8496, 0.3684], ["Sc", 0.0248, 0.3007, 0.4454], ["O", 0.9196, 0.2319, 0.2882], ["O", 0.7341, 0.2058, 0.0242], ["Ca", 0.6117, 0.3683, 0.0162], ["O", 0.0386, 0.4064, 0.6151], ["O", 0.7239, 0.3248, 0.4836], ["Sc", 0.3749, 0.8514, 0.1886], ["O", 0.7365, 0.5487, 0.8999], ["O", 0.9463, 0.9189, 0.6099], ["O", 0.0241, 0.6916, 0.7038], ["Sc", 0.1447, 0.9344, 0.0292], ["O", 0.15, 0.1349, 0.6737], ["Sc", 0.3389, 0.4293, 0.8361], ["Sc", 0.6423, 0.9448, 0.3059], ["O", 0.288, 0.0125, 0.934]]}, "structure_after_r2scan": {"lattice_angstrom": [[11.259, -0.181, -0.147], [-0.181, 10.953, -0.026], [-0.147, -0.026, 11.125]], "sites_fractional": [["O", 0.4375, 0.7667, 0.0291], ["O", 0.6905, 0.0896, 0.687], ["Ca", 0.1711, 0.6798, 0.8648], ["O", 0.4367, 0.2768, 0.882], ["O", 0.1731, 0.6383, 0.472], ["Sc", 0.1205, 0.4042, 0.0241], ["O", 0.8098, 0.9857, 0.3908], ["Sc", 0.3449, 0.6681, 0.4034], ["O", 0.3524, 0.088, 0.4246], ["Sc", 0.8504, 0.8736, 0.058], ["O", 0.6379, 0.1377, 0.2896], ["Sc", 0.3297, 0.1929, 0.0049], ["O", 0.829, 0.9676, 0.8912], ["Sc", 0.8128, 0.5006, 0.4643], ["O", 0.2119, 0.0214, 0.1849], ["Sc", 0.7664, 0.9752, 0.5682], ["O", 0.892, 0.6784, 0.4695], ["Sc", 0.6533, 0.4893, 0.7554], ["Sc", 0.4635, 0.1563, 0.2851], ["O", 0.9907, 0.2707, 0.0657], ["O", 0.9224, 0.228, 0.7969], ["O", 0.092, 0.1191, 0.3886], ["Sc", 0.4332, 0.6727, 0.7121], ["Sc", 0.6743, 0.9407, 0.8058], ["Sc", 0.6189, 0.0928, 0.0799], ["Sc", 0.8766, 0.811, 0.3431], ["O", 0.699, 0.7695, 0.3238], ["O", 0.4784, 0.2093, 0.11], ["Sc", 0.0388, 0.0485, 0.5486], ["O", 0.2622, 0.5545, 0.2476], ["Sc", 0.6332, 0.6187, 0.2283], ["Sc", 0.5837, 0.6625, 0.9593], ["Sc", 0.2945, 0.3885, 0.311], ["Ca", 0.6359, 0.7225, 0.5166], ["Sc", 0.0627, 0.7617, 0.5354], ["O", 0.371, 0.4991, 0.4697], ["O", 0.5563, 0.0376, 0.9043], ["O", 0.2002, 0.2803, 0.9125], ["O", 0.0012, 0.5152, 0.1102], ["Sc", 0.7918, 0.262, 0.668], ["O", 0.3191, 0.8155, 0.7831], ["O", 0.6611, 0.3119, 0.7824], ["Sc", 0.4282, 0.8949, 0.9047], ["Sc", 0.932, 0.8401, 0.7832], ["O", 0.7313, 0.9685, 0.1392], ["O", 0.4561, 0.3278, 0.3382], ["O", 0.215, 0.2868, 0.1658], ["Sc", 0.2272, 0.9715, 0.74], ["Sc", 0.8488, 0.611, 0.0427], ["O", 0.9441, 0.4421, 0.3622], ["Sc", 0.0712, 0.1543, 0.1924], ["O", 0.2616, 0.3424, 0.6873], ["O", 0.5228, 0.5388, 0.0914], ["Sc", 0.963, 0.5249, 0.7231], ["O", 0.7431, 0.8357, 0.6779], ["O", 0.4581, 0.6999, 0.2589], ["O", 0.2658, 0.5188, 0.9789], ["O", 0.281, 0.5744, 0.7233], ["Sc", 0.8969, 0.3845, 0.1876], ["Sc", 0.2193, 0.4839, 0.5716], ["O", 0.5563, 0.7915, 0.824], ["O", 0.9013, 0.1711, 0.5404], ["O", 0.4927, 0.981, 0.1964], ["O", 0.6519, 0.5395, 0.3953], ["Sc", 0.785, 0.1783, 0.3817], ["O", 0.564, 0.5605, 0.6189], ["Sc", 0.0965, 0.2879, 0.7611], ["Sc", 0.5362, 0.4144, 0.4857], ["O", 0.0547, 0.4607, 0.856], ["O", 0.3224, 0.8514, 0.3615], ["O", 0.9191, 0.7533, 0.1795], ["O", 0.7082, 0.7232, 0.0757], ["O", 0.1995, 0.3297, 0.4496], ["Sc", 0.8878, 0.1525, 0.9597], ["O", 0.185, 0.9207, 0.5638], ["Sc", 0.3625, 0.6072, 0.1071], ["Ca", 0.089, 0.6611, 0.2426], ["O", 0.9184, 0.7403, 0.933], ["Sc", 0.5282, 0.1844, 0.754], ["O", 0.7574, 0.4858, 0.1597], ["Sc", 0.1959, 0.9738, 0.3615], ["O", 0.8056, 0.4713, 0.6545], ["O", 0.0941, 0.9048, 0.8474], ["O", 0.992, 0.0219, 0.0717], ["O", 0.4339, 0.7549, 0.5496], ["Sc", 0.4178, 0.9378, 0.521], ["O", 0.2115, 0.7759, 0.0944], ["O", 0.4923, 0.5385, 0.8408], ["Sc", 0.314, 0.2052, 0.5725], ["O", 0.3905, 0.0534, 0.6746], ["O", 0.5915, 0.9406, 0.4819], ["O", 0.4782, 0.277, 0.6019], ["O", 0.0545, 0.8499, 0.3707], ["Sc", 0.0229, 0.3002, 0.445], ["O", 0.923, 0.2257, 0.2848], ["O", 0.7418, 0.2152, 0.0304], ["Ca", 0.6114, 0.3721, 0.0115], ["O", 0.0397, 0.4063, 0.6094], ["O", 0.7251, 0.3184, 0.487], ["Sc", 0.3713, 0.8521, 0.188], ["O", 0.7272, 0.549, 0.9097], ["O", 0.9429, 0.9133, 0.6075], ["O", 0.0264, 0.694, 0.7065], ["Sc", 0.146, 0.933, 0.028], ["O", 0.1476, 0.1328, 0.6695], ["Sc", 0.338, 0.4277, 0.8348], ["Sc", 0.6447, 0.9395, 0.2997], ["O", 0.2937, 0.0175, 0.9438]]}, "run_times": ["r²SCAN and HSE06 on the channel's crystal in our DFT code (4 atoms): 11 s on 16 vCPUs (Intel Xeon).", "melt and quench of the insulator on the channel with PET-MAD, 10 runs (292 atoms): 872 to 2,027 s each on 16 vCPUs (AMD EPYC, Intel Xeon).", "r²SCAN relaxation of the stack in our DFT code, 10 runs (382 atoms): 420 to 1,007 s each on 16 vCPUs (Intel Xeon).", "melt, quench and vibrations of the glass with PET-MAD, on its energy's gradient, 6 runs (108 atoms): 3,145 to 6,518 s each on 4 vCPUs (AMD EPYC).", "r²SCAN relaxation of the glass in our DFT code, 6 runs (108 atoms): 77 to 202 s each on 16 vCPUs (AMD EPYC, Intel Xeon).", "levels of the glass in our DFT code, once with HSE06 and twice with dielectric-dependent PBE0, 6 runs (108 atoms): 229 to 616 s each on 16 vCPUs (AMD EPYC)."]}